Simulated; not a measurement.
{"formula": "Eu(OH)2·H2O", "space_group": "P2_1/m", "property": "electric field gradients and quadrupole couplings", "method": {"name": "r²SCAN", "program": "dft", "known_error": "In our tests on 74 crystals, none a known magnet or with a U, 83 quadrupole couplings lay typically 10% from the measured ones, but small ones can be far off, and in four salts with nearly degenerate d orbitals Fe's Mössbauer splittings were mostly 1.6 to 3 times too large."}, "notes": ["The gradients are for atoms at rest. Vzz is the tensor's principal value of largest size. A coupling is the size of eQVzz/h, for the isotope's tabulated quadrupole moment Q (Stone, IAEA, INDC(NDS)-0833, 2021). A site's number counts its element's sites in the structure's order.", "Spin–orbit coupling is left out, which can move the gradients at and beside Eu. In our tests it moved some heavy elements' by next to nothing, and Bi's in Bi₂Se₃ by over half.", "We haven't compared a gradient at Eu with measurement, so the known error doesn't cover it.", "The gradients are those of the magnetic state, whose order, uneven filling of the orbitals or slight distortion can give a site a gradient or an asymmetry that the structure's symmetry forbids. Where it makes a site's atoms differ, the largest is given. An NQR line leaves out the hyperfine field of that order, which would split it.", "Our tests had no ²H. Where water or a CH₃, NH₃ or NH₄ group turns, a measured coupling is an average, and can be far smaller.", "The remaining notes are on the crystal's structure and ground state.", "r²SCAN can make the volume of a compound of divalent Eu 5% too small.", "Going by its formulas, the lowest mixture of competing phases holds more trivalent Eu than the crystal does. r²SCAN binds that ion too weakly, and so puts the crystal too low against that mixture, by up to about 80 meV per atom.", "r²SCAN can choose the wrong magnetic order in a metal."], "caution": "Some of these results are doubtful; see the notes after them.", "structure": {"cell": {"a": 6.107, "b": 3.95, "c": 6.611, "beta": 110.62}, "sites": [["Eu", "2e", 0.1348, 0.25, 0.2825], ["O", "2e", 0.1593, 0.25, 0.6909], ["O", "2e", 0.5842, 0.25, 0.3718], ["O", "2e", 0.8003, 0.25, 0.9281], ["H", "2e", 0.2143, 0.25, 0.8472], ["H", "2e", 0.6394, 0.25, 0.9187], ["H", "4f", 0.3354, 0.5539, 0.6671]], "relaxed_in": "r²SCAN", "starting_structure": "a guess, made by putting other elements into another crystal's structure, and relaxing or resizing it with learned potentials"}, "values": {"sites": {"Eu": {"Vzz_1e21_V_per_m2": 2.28, "asymmetry": 0.48, "isotope": "151Eu", "quadrupole_coupling_size_MHz": 49.8, "highest_NQR_line_MHz": 14.3}, "O1": {"Vzz_1e21_V_per_m2": 12.5, "asymmetry": 0.06, "Vzz_axis": "towards a neighbouring H", "isotope": "17O", "quadrupole_coupling_size_MHz": 7.75, "highest_NQR_line_MHz": 2.32}, "O2": {"Vzz_1e21_V_per_m2": -10.9, "asymmetry": 0.86, "Vzz_axis": "at 90° to the line to its nearest atom, an H", "isotope": "17O", "quadrupole_coupling_size_MHz": 6.78, "highest_NQR_line_MHz": 1.83}, "O3": {"Vzz_1e21_V_per_m2": 13.7, "asymmetry": 0.06, "Vzz_axis": "along a (towards a neighbouring H)", "isotope": "17O", "quadrupole_coupling_size_MHz": 8.51, "highest_NQR_line_MHz": 2.55}, "H1": {"Vzz_1e21_V_per_m2": 4.32, "asymmetry": 0.02, "isotope": "2H", "quadrupole_coupling_size_MHz": 0.298, "highest_NQR_line_MHz": 0.225}, "H2": {"Vzz_1e21_V_per_m2": 4.63, "asymmetry": 0.0, "isotope": "2H", "quadrupole_coupling_size_MHz": 0.32, "highest_NQR_line_MHz": 0.24}, "H3": {"Vzz_1e21_V_per_m2": 2.71, "asymmetry": 0.12, "isotope": "2H", "quadrupole_coupling_size_MHz": 0.187, "highest_NQR_line_MHz": 0.146}}}, "ground_state": {"method": "r²SCAN", "program": "dft", "energy_above_hull_meV_per_atom": 14, "magnetic_order": "ferromagnetic", "kind_of_order_is_decided_in_this_method": false}, "notes_on_the_results": {"notes": ["By Löwdin's projections, O1's p orbital along the axis of Vzz holds 1.48 electrons, and the two across it 1.78 each on average; O2's p orbital along the axis of Vzz holds 1.88 electrons, and the two across it 1.57 each on average; O3's p orbital along the axis of Vzz holds 1.45 electrons, and the two across it 1.79 each on average. These counts move charge from anions to cations, so they compare only between sites with like neighbours, and to about 0.03 electron. In our tests such counts followed large changes of a gradient, but not always those of about 10%.", "At Eu, H1, H2 and H3, a coarser mesh of k-points may change the gradient by up to a quarter, or by 0.04 × 10²¹ V/m² where it is small.", "Where the asymmetry is near 1, Vzz's sign and axis say little.", "The remaining notes are on the crystal's structure and ground state.", "The crystal lies 14 meV per atom above another structure of this formula, one built by analogy in space group Pmc2_1.", "The magnetic order is undecided, since the lowest states are too close to rank with confidence.", "r²SCAN puts europium's filled 4f states too high, which often closes a gap, and then makes its magnetic order unreliable. In that functional the crystal's electrons nearly fill whole bands, so the real one may well be a semiconductor."]}, "run_times": {"this_property": ["r²SCAN single point with electric field gradients, 2 runs (16 atoms, spin-polarised): 35 s (1,300 k-points) and 50 s (588 k-points) on 16 vCPUs.", "r²SCAN single point (16 atoms, 588 k-points, spin-polarised): 73 s on 16 vCPUs (Intel Xeon).", "Together these used 42 vCPU-minutes."]}}